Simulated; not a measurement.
{"material": "amorphous SiO₂/largely crystalline HfO₂ with an oxide layer of 75% Al and 25% Pb", "family": "dipole layers between amorphous silica and largely crystalline hafnia", "design": {"dopant": "Pb", "codopant": "Al", "share": 75}, "added_cations_1e14_per_cm2": {"Al": 5.44, "Pb": 1.81}, "method": "Learned potentials made this structure. NEP89 quenched the two films, and PET-MAD relaxed them, and then, with every mass set to 25 u, melted the middle of the stack at 5000 K, held it at 3200 K for 4.5 ps, cooled it to 1400 K in 9 ps and then to 100 K, and relaxed it. r²SCAN at 500 eV (PAW, Γ point, dipole correction) then relaxed it for up to 12 steps, towards 0.12 eV/Å. Atoms tagged 0 stayed where the potentials put them, and those tagged 2 moved as one body. The undoped stacks' and crystalline oxides' values were calculated beforehand in the DFT code, with the same PAW files. A threshold shift is the vacuum step of a blank, which is the same stack with a layer of HfO₂, less this stack's.", "check_against_measurements": "This method missed its check: for six elements, differences between mean shifts were 0.32 V off, where 0.25 was allowed and predicting no change gives 0.44. That supports a large change's direction, and not its size. The other quantities are unchecked. Measured with Al alone, in other stacks: +40 mV for each 10¹⁴/cm² (Suarez-Segovia et al., IEEE Electron Device Letters), and +0.12 V for 0.56 nm of its oxide (Zheng et al., IEEE Transactions on Electron Devices, 2022). No measured shift was compared for Pb.", "limits": "There is no silicon channel, gate metal or fixed charge, and the layer was put at the interface by hand. The potentials have no explicit long-range electrostatics. PET-MAD's energies favour large dipoles more than r²SCAN's do, so it probably exaggerates differences between layers. The slab's free faces can set its gap. The melt's height is fixed by an assumed volume for each oxide, which the added thickness mostly repeats.", "note": "This is one small glass. Its step scatters from glass to glass by 0.6 to 1.2 V, depending on the layer, so only the mean of many is a prediction. A state's shares are as the DFT code divides it among the atoms, and another division would give other shares.", "zero_of_the_shifts": "The blank only adds HfO₂ to HfO₂, which should shift nothing, yet its vacuum step lies 0.26 ± 0.05 V from that of the stack with no layer, for an unknown cause. So the zero of these shifts is unsure by about that much, and those from the blank were mostly more negative than the measured ones. This layer's mean shift is negative from the blank and positive from the stack with no layer, so the calculation doesn't show which way it moves a threshold.", "threshold_shift_of_all_cells_V": {"mean": -0.208, "standard_error": 0.081, "cells": 128, "mean_from_the_stack_with_no_layer": 0.057}, "r2SCAN": {"vacuum_step_hafnia_less_silica_eV": -1.507, "slab_gap_eV": 4.024, "highest_filled_state_shares": {"O": 0.95, "Si": 0.01, "Hf": 0.0, "Al": 0.03, "Pb": 0.01}, "lowest_empty_state_shares": {"O": 0.45, "Si": 0.02, "Hf": 0.06, "Al": 0.03, "Pb": 0.45}, "threshold_shift_V": -0.334, "largest_force_left_eV_per_angstrom": 0.132, "dopants": {"Al": {"effective_coordination_number": 3.88, "oxygen_bond_angstrom": 1.77, "share_of_its_oxygens_on_Si": 0.32, "share_of_its_oxygens_on_Hf": 0.58}, "Pb": {"effective_coordination_number": 3.48, "oxygen_bond_angstrom": 2.392, "share_of_its_oxygens_on_Si": 0.5, "share_of_its_oxygens_on_Hf": 0.62}}, "Si_O_Si_bridges": 44, "oxygens_on_one_Si": 8, "O_O_bonds": 0}, "structure_from_the_learned_potentials": {"cell_angstrom": [10.5, 10.5, 29.0], "elements": "O Si O Si O O Si Si O Si O Si O O O O Si O O O O Si Si O O O Si O O O O O Si O O O O Si O O O O Si O O Si Si Si O O O Si O O Si O O O O O O Si Si O O O O O Si Si Si Si O Hf O O Hf O O O Hf Hf O O O Hf O Hf O Hf O O Hf O O O O Hf O O O O O Hf Hf O O Hf Hf O O Hf Hf O Hf O O Hf O O O O O O O O Hf O Hf O Hf O O O O O O Hf O O O Hf Hf Hf O O O Al O Pb O Al O Pb Al Al O Al O Al O O O", "tags": "0011100001111100010101111001100101010111011010111111001101100000000000111122222221121211112122221211111121212222222221211112222111221212111121111111111111111111111", "positions_angstrom": [[10.264, 2.8, 5.507], [2.263, 7.018, 7.052], [7.771, 5.298, 12.302], [7.885, 1.957, 10.959], [4.075, 8.142, 10.628], [3.798, 2.827, 8.297], [10.419, 5.594, 7.547], [8.931, 3.667, 6.016], [3.517, 6.931, 6.049], [5.174, 8.633, 11.723], [4.075, 1.021, 10.048], [3.434, 2.504, 9.833], [8.152, 3.375, 17.044], [5.878, 9.901, 11.022], [2.628, 7.058, 8.632], [5.298, 7.05, 7.873], [6.586, 6.3, 8.465], [8.711, 0.753, 11.654], [7.691, 7.498, 8.53], [9.137, 6.533, 10.65], [1.378, 5.684, 6.869], [10.161, 0.7, 12.375], [2.434, 8.457, 16.28], [9.035, 2.634, 10.004], [0.609, 10.408, 11.314], [4.754, 1.205, 6.355], [3.985, 2.627, 6.692], [6.718, 1.553, 9.924], [9.757, 0.095, 13.85], [5.816, 10.239, 8.326], [1.142, 0.468, 6.138], [4.515, 8.972, 13.143], [9.658, 3.0, 8.578], [1.001, 9.155, 16.313], [2.437, 2.69, 6.144], [2.502, 4.001, 12.557], [10.167, 6.987, 8.324], [6.425, 5.929, 11.603], [4.282, 3.603, 10.658], [7.238, 2.755, 12.181], [7.506, 3.908, 5.23], [1.426, 8.164, 10.56], [5.589, 0.415, 9.807], [3.308, 9.922, 7.448], [10.482, 4.46, 11.644], [5.055, 7.336, 6.285], [0.551, 9.426, 10.026], [9.079, 7.508, 9.384], [6.355, 5.714, 9.98], [0.498, 2.095, 12.575], [9.493, 8.999, 9.818], [3.694, 4.731, 11.634], [1.452, 8.335, 6.544], [1.031, 9.946, 8.544], [2.754, 7.335, 10.195], [1.892, 2.737, 10.394], [5.306, 8.948, 6.062], [2.831, 5.904, 10.942], [6.354, 7.52, 11.893], [5.923, 6.235, 5.42], [10.247, 4.506, 8.73], [1.723, 9.815, 7.122], [6.281, 4.722, 5.991], [6.855, 5.044, 7.48], [4.933, 3.802, 6.063], [8.547, 2.899, 7.399], [9.44, 5.187, 6.326], [0.447, 2.175, 7.992], [0.943, 2.064, 6.423], [4.836, 10.209, 7.02], [1.154, 3.339, 11.767], [9.406, 5.673, 12.012], [4.28, 5.314, 19.995], [0.603, 9.364, 18.365], [0.718, 6.407, 23.707], [0.713, 8.849, 23.768], [9.467, 2.461, 23.346], [2.464, 6.456, 21.748], [4.213, 6.406, 23.705], [2.465, 1.209, 21.764], [2.464, 7.702, 23.337], [0.845, 4.192, 18.369], [7.973, 9.513, 16.086], [9.464, 9.181, 21.955], [2.724, 7.41, 15.06], [5.966, 2.461, 23.346], [4.277, 0.066, 20.056], [5.948, 1.426, 19.559], [9.479, 8.036, 18.018], [2.512, 6.727, 19.652], [5.961, 6.46, 21.747], [4.247, 7.872, 19.816], [0.717, 5.044, 22.23], [2.464, 3.927, 21.949], [7.715, 8.849, 23.77], [0.715, 3.606, 23.764], [7.682, 0.045, 20.06], [9.464, 7.705, 23.338], [7.736, 2.621, 19.537], [0.782, 7.858, 19.754], [5.979, 7.942, 17.918], [5.049, 5.317, 12.323], [2.495, 2.865, 18.07], [9.47, 6.709, 19.644], [4.215, 10.296, 22.246], [4.304, 4.836, 16.416], [9.467, 6.457, 21.751], [6.176, 5.642, 16.03], [7.716, 10.297, 22.248], [5.966, 3.932, 21.951], [7.716, 1.164, 23.723], [2.465, 2.459, 23.346], [0.715, 10.296, 22.247], [9.468, 3.927, 21.947], [7.718, 5.043, 22.228], [0.718, 1.162, 23.723], [4.213, 8.847, 23.766], [9.363, 1.334, 19.717], [4.216, 1.161, 23.722], [5.622, 2.552, 17.653], [6.274, 5.17, 18.13], [9.46, 0.129, 18.119], [0.462, 2.553, 19.497], [5.966, 9.185, 21.959], [7.718, 3.606, 23.761], [5.965, 1.213, 21.764], [5.964, 7.703, 23.337], [6.377, 3.87, 15.004], [7.713, 9.227, 18.16], [7.67, 5.316, 20.159], [4.214, 5.043, 22.229], [2.464, 9.182, 21.955], [7.719, 7.831, 19.778], [9.466, 1.208, 21.765], [0.666, 0.09, 20.115], [7.713, 6.409, 23.701], [8.217, 5.872, 15.936], [2.465, 1.446, 19.594], [0.798, 5.353, 20.119], [6.004, 10.494, 18.108], [4.214, 3.604, 23.762], [4.188, 4.025, 18.302], [4.327, 9.31, 18.36], [6.019, 6.68, 19.612], [9.987, 6.51, 13.222], [2.464, 5.372, 18.178], [9.116, 3.664, 14.347], [4.37, 8.239, 14.682], [4.267, 2.564, 19.835], [9.474, 7.611, 15.09], [2.604, 7.943, 17.841], [6.732, 2.618, 16.285], [0.411, 4.429, 16.403], [2.372, 4.989, 15.133], [9.203, 4.363, 15.911], [7.572, 3.176, 13.812], [3.879, 9.276, 16.123], [8.438, 0.221, 14.969], [5.624, 7.121, 14.978], [7.822, 4.223, 18.674], [9.414, 5.074, 18.442], [2.479, 10.46, 18.272], [7.375, 1.587, 14.964]]}, "structure_after_r2SCAN": {"cell_angstrom": [10.5, 10.5, 29.0], "elements": "O Si O Si O O Si Si O Si O Si O O O O Si O O O O Si Si O O O Si O O O O O Si O O O O Si O O O O Si O O Si Si Si O O O Si O O Si O O O O O O Si Si O O O O O Si Si Si Si O Hf O O Hf O O O Hf Hf O O O Hf O Hf O Hf O O Hf O O O O Hf O O O O O Hf Hf O O Hf Hf O O Hf Hf O Hf O O Hf O O O O O O O O Hf O Hf O Hf O O O O O O Hf O O O Hf Hf Hf O O O Al O Pb O Al O Pb Al Al O Al O Al O O O", "tags": "0011100001111100010101111001100101010111011010111111001101100000000000111122222221121211112122221211111121212222222221211112222111221212111121111111111111111111111", "positions_angstrom": [[10.264, 2.8, 5.507], [2.263, 7.018, 7.052], [7.869, 5.332, 12.371], [7.943, 1.983, 10.952], [4.181, 8.203, 10.505], [3.798, 2.827, 8.297], [10.419, 5.594, 7.547], [8.931, 3.667, 6.016], [3.517, 6.931, 6.049], [5.294, 8.674, 11.592], [4.16, 1.06, 10.084], [3.506, 2.534, 9.842], [8.679, 3.785, 16.846], [6.057, 9.916, 10.927], [2.628, 7.058, 8.632], [5.298, 7.05, 7.873], [6.586, 6.3, 8.465], [8.758, 0.787, 11.686], [7.691, 7.498, 8.53], [9.066, 6.502, 10.612], [1.378, 5.684, 6.869], [10.269, 0.789, 12.288], [2.922, 8.868, 16.15], [9.117, 2.623, 10.018], [0.686, 10.502, 11.218], [4.754, 1.205, 6.355], [3.985, 2.627, 6.692], [6.785, 1.605, 9.896], [10.02, 0.162, 13.775], [5.816, 10.239, 8.326], [1.142, 0.468, 6.138], [4.628, 9.106, 12.972], [9.658, 3.0, 8.578], [1.523, 9.62, 16.154], [2.437, 2.69, 6.144], [2.6, 4.051, 12.529], [10.167, 6.987, 8.324], [6.51, 5.941, 11.584], [4.374, 3.647, 10.629], [7.35, 2.867, 12.129], [7.506, 3.908, 5.23], [1.512, 8.208, 10.584], [5.663, 0.462, 9.781], [3.308, 9.922, 7.448], [10.622, 4.606, 11.558], [5.055, 7.336, 6.285], [0.594, 9.427, 10.021], [9.08, 7.514, 9.375], [6.403, 5.677, 9.977], [0.54, 2.208, 12.486], [9.538, 8.974, 9.864], [3.796, 4.766, 11.617], [1.452, 8.335, 6.544], [1.031, 9.946, 8.544], [2.835, 7.387, 10.175], [1.97, 2.81, 10.367], [5.306, 8.948, 6.062], [2.969, 5.979, 10.956], [6.438, 7.532, 11.809], [5.923, 6.235, 5.42], [10.247, 4.506, 8.73], [1.723, 9.815, 7.122], [6.281, 4.722, 5.991], [6.855, 5.044, 7.48], [4.933, 3.802, 6.063], [8.547, 2.899, 7.399], [9.44, 5.187, 6.326], [0.447, 2.175, 7.992], [0.943, 2.064, 6.423], [4.836, 10.209, 7.02], [1.246, 3.442, 11.726], [9.545, 5.782, 11.994], [4.81, 5.749, 19.803], [1.144, 9.787, 18.207], [1.276, 6.859, 23.513], [1.27, 9.3, 23.574], [10.025, 2.912, 23.152], [3.021, 6.908, 21.554], [4.771, 6.857, 23.511], [3.022, 1.66, 21.57], [3.021, 8.154, 23.143], [1.372, 4.613, 18.142], [8.432, 9.712, 15.958], [10.022, 9.633, 21.761], [3.166, 7.724, 15.017], [6.524, 2.912, 23.152], [4.833, 0.498, 19.865], [6.491, 1.859, 19.366], [10.048, 8.445, 17.862], [3.043, 7.146, 19.461], [6.519, 6.912, 21.553], [4.782, 8.297, 19.631], [1.275, 5.495, 22.036], [3.022, 4.378, 21.755], [8.273, 9.3, 23.576], [1.273, 4.057, 23.57], [8.236, 0.486, 19.883], [10.022, 8.156, 23.144], [8.288, 3.055, 19.338], [1.329, 8.298, 19.618], [6.506, 8.336, 17.747], [5.157, 5.323, 12.337], [3.048, 3.299, 17.874], [10.029, 7.126, 19.46], [4.772, 10.747, 22.052], [4.854, 5.254, 16.272], [10.025, 6.908, 21.557], [6.717, 6.064, 15.874], [8.274, 10.748, 22.054], [6.524, 4.383, 21.757], [8.274, 1.615, 23.529], [3.023, 2.91, 23.152], [1.272, 10.747, 22.053], [10.026, 4.378, 21.753], [8.276, 5.494, 22.034], [1.276, 1.613, 23.529], [4.771, 9.299, 23.572], [9.904, 1.767, 19.515], [4.774, 1.613, 23.528], [6.154, 2.969, 17.51], [6.831, 5.582, 17.964], [9.982, 0.54, 17.927], [1.002, 2.979, 19.27], [6.524, 9.637, 21.765], [8.276, 4.057, 23.567], [6.523, 1.664, 21.57], [6.522, 8.155, 23.143], [6.829, 4.266, 14.874], [8.253, 9.622, 18.019], [8.236, 5.743, 19.965], [4.772, 5.494, 22.035], [3.022, 9.633, 21.761], [8.261, 8.25, 19.603], [10.024, 1.659, 21.571], [1.216, 0.537, 19.918], [8.271, 6.86, 23.507], [8.742, 6.246, 15.734], [3.01, 1.885, 19.395], [1.35, 5.775, 19.916], [6.555, 10.902, 17.93], [4.772, 4.056, 23.568], [4.725, 4.446, 18.137], [4.871, 9.73, 18.187], [6.56, 7.096, 19.427], [10.121, 6.774, 13.065], [2.975, 5.814, 17.945], [9.481, 4.03, 14.084], [4.787, 8.524, 14.556], [4.806, 2.997, 19.676], [10.058, 7.987, 14.955], [3.085, 8.399, 17.715], [7.24, 3.018, 16.125], [0.9, 4.764, 16.166], [2.937, 5.329, 15.028], [9.691, 4.716, 15.647], [7.886, 3.712, 13.534], [4.383, 9.636, 15.947], [8.745, 0.49, 14.884], [6.117, 7.504, 14.796], [8.384, 4.649, 18.47], [9.968, 5.505, 18.245], [3.04, 10.908, 18.084], [7.786, 1.891, 14.907]]}, "run_times": ["melt and quench of 2 cells with the learned potential PET-MAD, 64 runs (163 atoms): 2,264 to 5,360 s each on 4 vCPUs (AMD EPYC, Intel Xeon).", "r²SCAN relaxation, 128 runs (163 atoms): 98 to 851 s each on 16 vCPUs (AMD EPYC, Intel Xeon).", "HSE06 single point, 4 runs (163 atoms): 408 to 839 s each on 16 vCPUs (AMD EPYC, Intel Xeon)."]}